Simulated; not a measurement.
{"formula": "Ta3VCr8", "space_group": "P3m1", "property": "electric field gradients and quadrupole couplings", "method": {"name": "r²SCAN", "program": "dft", "known_error": "In our tests on 74 crystals, 83 quadrupole couplings of various elements lay typically 10% from the measured ones, and within 25% four times in five, though small ones can be far off."}, "notes": ["The gradients are for atoms at rest. Vzz is the tensor's principal value of largest size. A coupling is the size of eQVzz/h, for the isotope's tabulated quadrupole moment Q (Stone, IAEA, INDC(NDS)-0833, 2021). A site's number counts its element's sites in the structure's order.", "Spin–orbit coupling is left out, which can move the gradients at and beside Ta. In our tests it moved some heavy elements' by next to nothing, and Bi's in Bi₂Se₃ by over half.", "The remaining notes are on the crystal's structure and ground state.", "r²SCAN puts the magnetic metals Cr, Fe and Co too low in energy beside many of their compounds, so one that has been made can seem unstable, most of all where that element is among its competing phases."], "structure": {"cell": {"a": 4.833, "c": 7.927}, "sites": [["Ta", "1a", 0, 0, 0], ["Ta", "1a", 0, 0, 0.3831], ["Ta", "1b", "1/3", "2/3", 0.5064], ["V", "1b", "1/3", "2/3", 0.8847], ["Cr", "1c", "2/3", "1/3", 0.4445], ["Cr", "1c", "2/3", "1/3", 0.942], ["Cr", "3d", 0.4963, 0.5037, 0.1904], ["Cr", "3d", 0.8365, 0.1635, 0.6962]], "relaxed_in": "r²SCAN", "starting_structure": "a calculated one from the Alexandria database"}, "values": {"sites": {"Ta1": {"Vzz_1e21_V_per_m2": 0.36, "asymmetry": 0.0, "isotope": "181Ta", "quadrupole_coupling_size_MHz": 27.7, "highest_NQR_line_MHz": 5.94}, "Ta2": {"Vzz_1e21_V_per_m2": 2.67, "asymmetry": 0.0, "isotope": "181Ta", "quadrupole_coupling_size_MHz": 205, "highest_NQR_line_MHz": 43.8}, "Ta3": {"Vzz_1e21_V_per_m2": 4.7, "asymmetry": 0.0, "isotope": "181Ta", "quadrupole_coupling_size_MHz": 360, "highest_NQR_line_MHz": 77.2}, "V": {"Vzz_1e21_V_per_m2": 0.17, "asymmetry": 0.0, "Vzz_axis": "along c (towards a neighbouring Ta)", "isotope": "51V", "quadrupole_coupling_size_MHz": 0.218, "highest_NQR_line_MHz": 0.047}, "Cr1": {"Vzz_1e21_V_per_m2": -3.45, "asymmetry": 0.0, "isotope": "53Cr", "quadrupole_coupling_size_MHz": 12.5, "highest_NQR_line_MHz": 6.26}, "Cr2": {"Vzz_1e21_V_per_m2": -4.03, "asymmetry": 0.0, "isotope": "53Cr", "quadrupole_coupling_size_MHz": 14.6, "highest_NQR_line_MHz": 7.31}, "Cr3": {"Vzz_1e21_V_per_m2": 1.39, "asymmetry": 0.45, "isotope": "53Cr", "quadrupole_coupling_size_MHz": 5.06, "highest_NQR_line_MHz": 2.61}, "Cr4": {"Vzz_1e21_V_per_m2": 2.16, "asymmetry": 0.34, "isotope": "53Cr", "quadrupole_coupling_size_MHz": 7.84, "highest_NQR_line_MHz": 4.0}}}, "ground_state": {"method": "r²SCAN", "program": "dft", "energy_above_hull_meV_per_atom": 149, "magnetic_order": "none"}, "notes_on_the_results": {"notes": ["By Löwdin's projections, V's d orbitals hold 3.79 electrons, and dxy + dx²−y² − (dxz + dyz)/2 − dz² is +0.01, with z along the axis of Vzz. These counts move charge from anions to cations, so they compare only between sites with like neighbours, and to about 0.03 electron. A positive imbalance makes Vzz more positive, but uneven p orbitals, which aren't counted, often outweigh it.", "At Ta1, Ta2, Ta3, Cr1, Cr2, Cr3 and Cr4, a coarser mesh of k-points may change the gradient by up to a quarter, or by 0.04 × 10²¹ V/m² where it is small."]}, "run_times": {"this_property": ["r²SCAN single point with electric field gradients (12 atoms, 1,352 k-points): 17 s on 16 vCPUs (AMD EPYC).", "r²SCAN single point with electric field gradients (12 atoms, 700 k-points): 75 s on 4 vCPUs (Intel Xeon).", "r²SCAN single point (12 atoms, 700 k-points): 2.0 min on 4 vCPUs (Intel Xeon).", "Together these used 18 vCPU-minutes."]}}